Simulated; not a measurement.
{"formula": "HoCu4Al8", "space_group": "I4/mmm", "property": "electric field gradients and quadrupole couplings", "method": {"name": "r²SCAN", "program": "our DFT code", "known_error": "In our tests on 74 crystals, 83 quadrupole couplings of various elements lay typically 10% from the measured ones, and within 25% four times in five, though small ones can be far off."}, "notes": ["The gradients are for atoms at rest. Vzz is the tensor's principal value of largest size. A coupling is the size of eQVzz/h, for the isotope's tabulated quadrupole moment Q (Stone, IAEA, INDC(NDS)-0833, 2021). A site's number counts its element's sites in the structure's order.", "In our tests on five metals of lanthanides with 4f in the core, each relaxed in both codes, our DFT code's and VASP's gradients at atoms other than the lanthanide and Pt differed by up to a quarter, and small ones and their asymmetries by more.", "Any hyperfine field from the 4f moments of Ho is left out.", "The remaining notes are on the crystal's structure and ground state.", "Ho is calculated as trivalent, with its 4f electrons held in the core, so their moment and levels are left out. Its PAW file is pslibrary's, regenerated with an added f projector that was set by agreement with VASP."], "caution": "Some of these results are doubtful; see the notes after them.", "structure": {"cell": {"a": 8.729, "c": 5.083}, "sites": [["Ho", "2a", 0, 0, 0], ["Cu", "8f", 0.25, 0.25, 0.25], ["Al", "8i", 0.3481, 0, 0], ["Al", "8j", 0.2812, 0.5, 0]], "relaxed_in": "r²SCAN", "starting_structure": "a calculated one from the Materials Project"}, "values": {"sites": {"Ho": {"Vzz_1e21_V_per_m2": null}, "Cu": {"Vzz_1e21_V_per_m2": -2.14, "asymmetry": 0.6, "Vzz_axis": "at 18° to its shortest bond (to Cu)", "isotope": "63Cu", "quadrupole_coupling_size_MHz": 11.4, "highest_NQR_line_MHz": 6.01}, "Al1": {"Vzz_1e21_V_per_m2": 1.53, "asymmetry": 0.47, "isotope": "27Al", "quadrupole_coupling_size_MHz": 5.41, "highest_NQR_line_MHz": 1.56}, "Al2": {"Vzz_1e21_V_per_m2": 1.5, "asymmetry": 0.04, "isotope": "27Al", "quadrupole_coupling_size_MHz": 5.32, "highest_NQR_line_MHz": 1.59}}}, "ground_state": {"method": "r²SCAN", "program": "our DFT code", "energy_above_hull_meV_per_atom": 0, "magnetic_order_without_4f_moments": "none"}, "notes_on_the_results": {"notes": ["In 10²¹ V/m², Vzz comes out as −0.23 (asymmetry 0.00) at Ho. That isn't given as a value, since the 4f electrons are frozen as a round shell, which leaves out their own gradient.", "By Löwdin's projections, Cu's d orbitals hold 9.70 electrons, and dxy + dx²−y² − (dxz + dyz)/2 − dz² is −0.04, with z along the axis of Vzz. These counts move charge from anions to cations, so they compare only between sites with like neighbours, and to about 0.03 electron. A positive imbalance makes Vzz more positive, but uneven p orbitals, which aren't counted, often outweigh it.", "At Al1 and Al2, a coarser mesh of k-points may change the gradient by up to a quarter, or by 0.04 × 10²¹ V/m² where it is small."]}, "run_times": {"this_property": ["Our DFT code, r²SCAN single point with electric field gradients (13 atoms, 1,215 k-points): 11 s on 16 vCPUs (AMD EPYC).", "Our DFT code, r²SCAN single point with electric field gradients (13 atoms, 500 k-points): 27 s on 4 vCPUs (AMD EPYC).", "Our DFT code, r²SCAN single point (13 atoms, 500 k-points): 24 s on 4 vCPUs (AMD EPYC).", "Together these used 6.3 vCPU-minutes."]}}